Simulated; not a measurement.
{"formula": "Rb2ZnBr4", "space_group": "Pnma", "property": "effective masses", "method": {"name": "r²SCAN+rVV10 without spin–orbit coupling or phonons, as the bare bands' conductivity masses, averaged over each edge's carriers at 300 K", "program": "The DFT code and BoltzTraP2 26.3.1", "known_error": "In our tests against HSE06 with spin–orbit coupling, r²SCAN's mean masses were 8% off for the electrons of 12 semiconductors and 13% off for the holes of nine, which were mostly too light."}, "notes": ["A carrier's mass is the harmonic mean over directions.", "The distance to the next band is the least at one k-point, among the states within 0.1 eV of the edge.", "The remaining notes are on the crystal's structure and ground state.", "The gap of a halide in r²SCAN+rVV10 is typically 25 to 35% too narrow, by our tests."], "structure": {"cell": {"a": 9.661, "b": 7.488, "c": 13.178}, "sites": [["Rb", "4c", 0.0207, 0.25, 0.1707], ["Rb", "4c", 0.3778, 0.25, 0.9163], ["Zn", "4c", 0.2741, 0.25, 0.5763], ["Br", "4c", 0.0205, 0.25, 0.9082], ["Br", "4c", 0.1849, 0.25, 0.4055], ["Br", "8d", 0.1746, 0.5079, 0.6548]], "relaxed_in": "r²SCAN+rVV10", "starting_structure": "a calculated one from the Materials Project"}, "values": {"electron_mass_mₑ": 0.38, "electron_masses_by_direction_mₑ": {"along b": 0.36, "along a": 0.37, "along c": 0.4}, "electron_density_of_states_mass_mₑ": 0.37, "effective_density_of_conduction_states_at_300_K_per_cm3": 5.6e+18, "conduction_bottom_at": "Γ", "distance_to_the_next_conduction_band_eV": 0.69, "hole_mass_mₑ": 1.2, "hole_masses_by_direction_mₑ": {"along b": 0.45, "along a": 8.0, "along c": 9.0}, "hole_density_of_states_mass_mₑ": 2.6, "effective_density_of_valence_states_at_300_K_per_cm3": 1e+20, "valence_top_at": "Γ", "distance_to_the_next_valence_band_eV": 0.0}, "ground_state": {"method": "r²SCAN+rVV10", "program": "dft", "energy_above_hull_meV_per_atom": 0, "magnetic_order": "none"}, "run_times": {"this_property": ["r²SCAN+rVV10 single point with band energies, 6 runs (28 atoms, 12 k-points): from 8 s (bands at 4 k-points) to 77 s (bands at 320 k-points) on 16 vCPUs, summing to 5.0 min.", "BoltzTraP2, band interpolation and Boltzmann transport (28 atoms, 14 bands, 276 irreducible k-points): 5 s on 4 vCPUs (AMD EPYC).", "Together these used 81 vCPU-minutes."]}}